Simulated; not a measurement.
{"formula": "Sr2Ag5Al5", "space_group": "Amm2", "property": "optical response and colour of a metal", "method": {"name": "r²SCAN", "program": "dft", "known_error": "In our tests on 21 metals, its reflectance near 633 nm missed the measured one by 4 percentage points in the median, but by 19 to 28 in copper, TiN and AuAl₂, and in an earlier test by 38 in VN."}, "notes": ["The spectrum is that of independent particles, without local fields or spin–orbit coupling. The free electrons' damping isn't calculated, but taken as 0.1 eV. The transitions between bands are smeared by 0.1 eV, and their lifetimes, which would smooth peaks and dips, are left out.", "A reflectance is a flat surface's at normal incidence, and the colour is that of its mirror reflection in daylight. They and ε are means over polarisations. The film is free-standing and has that mean ε, and the sunlight is AM1.5G. The sphere is far smaller than the wavelength, and a value for a range is a mean over photon energy.", "r²SCAN puts the filled d bands of Ag too high, so any transitions from them begin too low, in a true metal by some tenths of an eV.", "The lowest plasmon is taken as the first energy at which ε₁ rises through zero with an ε₂ under 2, or under 5 if that zero is sharp. The strongest peak of energy loss can lie far higher. Over 8 eV ε₁ often grazes zero, so the plasmon can be many eV wide, and another zero could have counted. Its energy hasn't been tested against measurement."], "caution": "The crystal's structure or ground state is in some doubt; see the notes after the results.", "structure": {"cell": {"a": 5.433, "b": 10.657, "c": 8.776}, "sites": [["Sr", "2a", 0, 0, 0], ["Sr", "2b", 0.5, 0, 0.3621], ["Ag", "2a", 0, 0, 0.6185], ["Ag", "4d", 0, 0.1949, 0.3954], ["Ag", "4e", 0.5, 0.1863, 0.9434], ["Al", "2b", 0.5, 0, 0.7494], ["Al", "8f", 0.2503, 0.2132, 0.6676]], "relaxed_in": "r²SCAN", "starting_structure": "a guess, made by putting other elements into another crystal's structure, and relaxing or resizing it with learned potentials"}, "values": {"unscreened_plasma_energy_of_free_electrons_eV": 3.12, "least_unscreened_plasma_energy_over_polarisations_eV": 3.01, "polarisation_of_plasmon_and_onset": "none, as they are those of the mean ε", "lowest_plasmon_eV": 10.72, "interband_onset_eV": null, "reflectance_percent": {"450 nm": 58, "550 nm": 61, "633 nm": 59, "650 nm": 59}, "permittivity_at_633_nm": {"ε1": -2.5, "ε2": 26}, "interband_ε2": {"0.5 eV": 87, "0.75 eV": 42, "1 eV": 31, "1.25 eV": 24, "1.5 eV": 27, "2 eV": 25, "3 eV": 13, "5 eV": 4.1}, "plasmonic_quality_−ε1/ε2_at_633_nm": 0.1, "colour_CIELAB": {"L*": 82, "a*": -1, "b*": 1, "C*": 2}, "sunlight_absorbed_by_an_opaque_piece_percent": 40, "daylight_through_a_10_nm_film_percent": 20, "width_of_hyperbolic_range_eV": 0.0, "absorption_of_a_small_sphere_in_water_um2_per_um3": {"400 to 700 nm": 15, "700 to 1350 nm": 5.3}, "mean_interband_ε2_from_800_to_2500_nm": 37}, "ground_state": {"method": "r²SCAN", "program": "dft", "energy_above_hull_meV_per_atom": 0, "magnetic_order": "none"}, "notes_on_the_results": {"notes": ["The free electrons' plasma energy is 3.12 eV (3.1 along a, 3.0 along b and 3.3 along c). The mean ε₁ first rises through zero at 0.31 eV, but with an ε₂ of 98 that is too damped to count as a plasmon. The lowest zero that is sharp, or has little loss, is the plasmon at 10.72 eV.", "Up to 8 eV, the mean ε₂ of the transitions between bands has a local peak of 89 at 0.4 eV. It is already over 1 at 0.3 eV, the lowest energy that is looked at, so no onset is given. A clear window, in which it stays under 1 just above the plasmon, is looked for only where the plasmon lies under 5 eV.", "At 633 nm, by axis, ε is −5.5 + 31i along a, 0.18 + 24i along b and −2.2 + 23i along c. Depending on the polarisation, it reflects 63% along a, 57% along b and 58% along c, a contrast of 7 points by the unrounded values.", "The absorption of a small sphere of it in water has no strong, clear peak between 0.5 and 5 eV, but rises to 128 μm² per μm³ by 5 eV. The sphere's plasmon needs ε₁ near −3.5 and a small ε₂.", "From 1.68 eV to 1.96 eV, ε₁ is negative for one polarisation and positive for another, and that is the widest of several such stretches. But to count as hyperbolic it has to be larger in size than ε₂ in both, and no such range is 0.05 eV wide. Within that stretch it comes nearest at 1.89 eV, where ε is −2.5 + 32i along a, 1.7 + 24i along b and −1.1 + 24i along c.", "The remaining notes are on the crystal's structure and ground state.", "Learned potentials relaxed some other structures of this formula and put them higher, and DFT didn't calculate them, so one may still be lower."]}, "run_times": {"this_property": ["r²SCAN single point with independent-particle optics (12 atoms, 250 k-points, 149 bands, k·p interpolation between the k-points): 2.8 min on 4 vCPUs (AMD EPYC)."]}}